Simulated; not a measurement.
{"formula": "RbKAgAs", "space_group": "Ama2", "property": "electric field gradients and quadrupole couplings", "method": {"name": "r²SCAN+rVV10", "program": "dft", "known_error": "In our tests on 74 crystals, 83 quadrupole couplings of various elements lay typically 10% from the measured ones, and within 25% four times in five, though small ones can be far off."}, "notes": ["The gradients are for atoms at rest. Vzz is the tensor's principal value of largest size. A coupling is the size of eQVzz/h, for the isotope's tabulated quadrupole moment Q (Stone, IAEA, INDC(NDS)-0833, 2021).", "The remaining notes are on the crystal's structure and ground state.", "The gap in r²SCAN+rVV10 is typically 20 to 30% too narrow, by our tests."], "structure": {"cell": {"a": 6.051, "b": 7.967, "c": 10.158}, "sites": [["Rb", "4b", 0.25, 0.142, 0], ["K", "4b", 0.25, 0.1434, 0.3415], ["Ag", "4a", 0, 0, 0.6728], ["As", "4b", 0.25, 0.2553, 0.6689]], "relaxed_in": "r²SCAN+rVV10", "starting_structure": "a calculated one from the Open Quantum Materials Database"}, "values": {"sites": {"Rb": {"Vzz_1e21_V_per_m2": -2.97, "asymmetry": 0.02, "isotope": "87Rb", "quadrupole_coupling_size_MHz": 9.58, "highest_NQR_line_MHz": 4.79}, "K": {"Vzz_1e21_V_per_m2": -1.12, "asymmetry": 0.07, "isotope": "39K", "quadrupole_coupling_size_MHz": 1.63, "highest_NQR_line_MHz": 0.818}, "Ag": {"Vzz_1e21_V_per_m2": -20.7, "asymmetry": 0.17}, "As": {"Vzz_1e21_V_per_m2": -6.8, "asymmetry": 0.72, "Vzz_axis": "at 85° to its shortest bond (to Ag)", "isotope": "75As", "quadrupole_coupling_size_MHz": 51.1, "highest_NQR_line_MHz": 27.7}}}, "ground_state": {"method": "r²SCAN+rVV10", "program": "dft", "energy_above_hull_meV_per_atom": 6, "magnetic_order": "none"}, "notes_on_the_results": {"notes": ["By Löwdin's projections, As's p orbital along the axis of Vzz holds 1.64 electrons, and the two across it 1.47 each on average. These counts move charge from anions to cations, so they compare only between sites with like neighbours, and to about 0.03 electron. In our tests an imbalance of under 0.2 electron followed the gradient poorly."]}, "run_times": {"this_property": ["r²SCAN+rVV10 single point with electric field gradients (8 atoms, 150 k-points): 19 s on 4 vCPUs (Intel Xeon).", "r²SCAN+rVV10 single point (8 atoms, 150 k-points): 27 s on 4 vCPUs (Intel Xeon).", "Together these used 3.1 vCPU-minutes."]}}